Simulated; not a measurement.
{"formula": "ZnInSbF6", "space_group": "P3", "property": "band gap under pressure", "method": {"name": "r²SCAN+rVV10, from cells of slightly less and more volume with the shape and atoms relaxed, at 0 K", "program": "dft", "known_error": "In our tests of r²SCAN on nine mostly stiff crystals without moments, the gap's dE/d ln V was on average 1.0 eV from the measured one and its dE/dP 7 meV per GPa, though a soft crystal's error per GPa can be many times that."}, "notes": ["Its molecules, chains or layers are only weakly bound to one another, so the modulus, and any slope per GPa, is rough.", "The slopes leave out spin–orbit coupling, which can change them.", "The remaining notes are on the crystal's structure and ground state.", "The gap of a halide in r²SCAN+rVV10 is typically 25 to 35% too narrow, by our tests.", "With spin–orbit coupling a gap in r²SCAN+rVV10 is usually too narrow, so it needn't be nearer the real one than the gap without."], "values": {"gap_slope_with_pressure_meV_per_GPa": -460, "gap_slope_with_log_volume_eV": 4.55, "least_direct_gap_slope_with_log_volume_eV": 3.85, "hydrostatic_bulk_modulus_GPa": 9.9}, "structure": {"cell": {"a": 5.741, "c": 5.088}, "sites": [["Zn", "1a", 0, 0, 0], ["In", "1b", "1/3", "2/3", 0.5223], ["Sb", "1c", "2/3", "1/3", 0.0542], ["F", "3d", 0.0691, 0.3302, 0.19], ["F", "3d", 0.3623, 0.2348, 0.794]], "relaxed_in": "r²SCAN+rVV10", "starting_structure": "a calculated one from the Alexandria database"}, "ground_state": {"method": "r²SCAN+rVV10", "program": "dft", "energy_above_hull_meV_per_atom": 199, "band_gap_eV": 2.89, "band_gap_with_spin_orbit_eV": 2.78, "magnetic_order": "none"}, "notes_on_the_results": {"notes": ["With 2% less and more volume (steps of 0.02 in ln V), and the shape and atoms relaxed, the pressure changes by +0.22 and −0.18 GPa, which is a bulk modulus of 9.9 GPa. Each 1% of volume changes a by −0.04% and c by 1.08%.", "The r²SCAN+rVV10 gap changes by −93 meV when squeezed and by +90 meV when stretched, so dE/d ln V is 4.55 eV and dE/dP is −459.6 meV per GPa.", "The least direct gap changes by −77 meV when squeezed and by +77 meV when stretched, so its dE/d ln V is 3.85 eV and its dE/dP is −389.1 meV per GPa."]}, "run_times": {"this_property": ["r²SCAN+rVV10 relaxation in a fixed cell, 5 runs (9 atoms, 324 k-points): from 6 s (3 steps) to 32 s (8 steps) on 16 vCPUs, summing to 82 s.", "r²SCAN+rVV10 single point with band energies, 3 runs (9 atoms, 80 k-points, bands at 54 k-points): 22 to 23 s each on 4 vCPUs (Intel Xeon), summing to 67 s.", "Together these used 26 vCPU-minutes."]}}